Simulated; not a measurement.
{"material": "amorphous Ge₃₂Sb₂₇Te₄₁", "family": "selector and phase-change alloys", "design": {"base": "Te", "second": "Ge", "second_percent": 32, "third": "Sb", "third_percent": 27, "fourth": null, "fourth_percent": 0}, "nominal_atomic_percent": {"Ge": 32.0, "Sb": 27.0, "Te": 41.0}, "method": "One cell of this glass, which learned potentials quenched from the melt and DFT then relaxed. One cell's values scatter about the glass's. The melts were cooled under a load, which was chosen to bring six trial glasses near their measured densities. So fast a quench leaves more disorder than a real glass has, and the composition may really crystallise or unmix. VASP then calculated the cells in r²SCAN+rVV10 at one k-point, without spin. A cell counts as relaxed if no force is over 0.15 eV/Å. A learned potential proposes how the ions follow a strain or a field, and directions in which it slides are pinned. That can leave one cell's modulus a fifth too high. The moduli are Voigt's averages, an upper bound. Neighbours are counted within 0.4 Å of the sum of their covalent radii but not across four-membered rings, and their means are over the atoms. The mean bond length averages each kind of bond's median. The formation energy is from the elements' crystals and molecules, whose runs had their own cutoff and k-meshes, with no correction. The electrons' responses are plain r²SCAN's. The spectrum is of independent electrons on a finer mesh, with the empty bands raised by HSE06's shift. Tauc's line is fitted where α is 100,000 to 400,000 per cm. The index is at 1550 nm, from that spectrum alone. The index leaves out the defects' absorption, below the Tauc gap or under 0.25 eV in r²SCAN. A nearly gapless cell's index can be a fifth from the others'.", "check_against_measurements": {"summary": "Against measurements on chalcogenide films and glasses, this method's mean error, and its root-mean-square error in a change, were: density 3% low and 4% (32 cases, and 1 with no value); Young's modulus 14% low and 20% (32 cases); index 7% high and 11% (18 cases); dielectric constant κ 4% high and 24% (8 cases, and 2 with no value); Tauc gap 22% low and 29% (27 cases). Over amorphous materials of all sorts, they were 1% high and 2% for 50 bond lengths, and 1% high and 13% for 53 coordination numbers. Between like materials the Tauc gap did no better than predicting no change. There were too few cases to judge dielectric constant κ. No formation energy or thermal conductivity was compared.", "properties": {"density": {"bar": "met", "least_change_taken_as_resolved": "10%"}, "Young's modulus": {"bar": "missed, with an error in a change of 20%, against a bar of 13% and 44% for predicting no change", "least_change_taken_as_resolved": "22%"}, "refractive index": {"bar": "missed, with an error in a change of 11%, against a bar of 3.5% and 22% for predicting no change", "least_change_taken_as_resolved": "13%"}, "mean bond length": {"bar": "missed, with an error in a change of 2.7% among films, against a bar of 2% and 22% for predicting no change", "least_change_taken_as_resolved": "4%"}, "mean coordination number": {"bar": "missed, with an error in a change of 13% (15% among films), against a bar of 10% and 69% for predicting no change", "least_change_taken_as_resolved": "17%"}}, "failed": {"Tauc gap, between like materials": "an error in a change of 29%, against a bar of 9% and 24% for predicting no change"}}, "atoms_in_the_cell": {"Ge": 33, "Sb": 28, "Te": 42}, "density_g_per_cm3": 5.646, "youngs_modulus_gpa": 27.867, "mean_coordination": 2.971, "mean_bond_length_angstrom": 2.737, "formation_energy_ev_per_atom": 0.077, "bulk_modulus_gpa": 22.255, "shear_modulus_gpa": 10.79, "failures": [], "structure_from_the_learned_potential": {"cubic_cell_side_angstrom": 14.845, "positions_angstrom": {"Ge": [[3.886, 10.859, 2.777], [7.452, 10.489, 7.318], [4.199, 5.139, 13.02], [11.432, 5.187, 4.116], [11.249, 12.644, 2.293], [3.442, 0.675, 3.377], [12.513, 14.709, 2.078], [1.215, 7.299, 3.857], [0.49, 0.925, 8.855], [1.494, 0.954, 1.928], [12.876, 3.483, 2.922], [4.189, 11.696, 5.077], [8.792, 6.684, 13.528], [2.624, 8.127, 5.84], [14.542, 3.031, 9.882], [12.138, 3.37, 0.577], [2.921, 13.771, 5.013], [7.966, 11.634, 14.169], [11.684, 1.695, 7.54], [3.493, 4.372, 5.987], [3.234, 10.304, 6.883], [4.441, 2.747, 4.311], [10.585, 0.312, 11.126], [3.336, 5.981, 8.906], [9.63, 5.952, 2.523], [10.457, 9.373, 11.675], [14.831, 13.972, 2.459], [8.447, 14.716, 7.488], [9.265, 13.086, 10.592], [3.348, 2.532, 10.482], [2.906, 8.278, 0.304], [0.397, 12.068, 0.882], [0.957, 12.547, 13.278]], "Sb": [[14.165, 8.692, 14.3], [5.115, 3.789, 1.931], [1.68, 9.982, 10.54], [6.672, 12.46, 10.728], [11.273, 5.162, 9.976], [1.564, 4.174, 0.115], [13.704, 4.801, 13.862], [12.533, 9.049, 3.191], [7.352, 6.805, 9.853], [5.421, 8.973, 14.511], [8.59, 2.738, 3.78], [2.55, 1.442, 14.386], [8.285, 10.419, 3.507], [12.261, 0.901, 14.452], [0.578, 0.292, 12.618], [5.742, 14.406, 2.718], [12.426, 13.012, 7.033], [0.898, 5.078, 5.597], [0.274, 13.593, 5.134], [11.285, 9.55, 9.157], [0.747, 3.374, 2.806], [13.962, 10.544, 7.482], [1.546, 11.872, 8.312], [0.985, 1.493, 6.308], [11.887, 7.393, 12.989], [2.449, 14.811, 10.375], [1.508, 9.826, 1.984], [9.843, 12.052, 8.183]], "Te": [[6.604, 1.636, 5.453], [10.997, 11.355, 4.568], [10.041, 3.995, 5.999], [11.949, 1.343, 4.116], [7.196, 5.25, 3.523], [9.99, 7.215, 8.284], [4.611, 7.061, 11.131], [4.631, 3.533, 8.351], [3.497, 0.353, 7.086], [12.687, 11.224, 0.613], [6.265, 6.241, 14.579], [0.047, 10.409, 4.802], [5.768, 9.002, 2.525], [9.647, 4.321, 0.437], [0.883, 7.236, 7.621], [5.354, 2.878, 12.085], [13.336, 7.092, 10.586], [9.878, 8.444, 1.69], [6.654, 13.796, 13.183], [4.821, 6.642, 6.428], [12.432, 7.206, 5.363], [9.506, 1.888, 9.183], [9.565, 0.826, 13.54], [12.712, 2.943, 11.758], [7.847, 8.922, 11.694], [10.362, 11.834, 12.673], [3.148, 6.439, 2.216], [6.26, 14.639, 9.02], [8.511, 4.851, 11.566], [6.721, 12.303, 5.44], [1.592, 4.488, 10.957], [4.297, 12.629, 0.903], [14.168, 11.021, 11.767], [3.216, 11.422, 12.44], [13.113, 14.545, 9.376], [6.802, 1.639, 1.153], [5.13, 9.857, 8.599], [13.143, 4.066, 7.901], [1.546, 7.458, 13.087], [8.151, 8.533, 5.623], [8.804, 13.056, 1.5], [13.797, 6.732, 1.554]]}}, "structure_relaxed_by_dft": {"cubic_cell_side_angstrom": 14.863, "positions_angstrom": {"Ge": [[3.755, 10.907, 2.72], [7.525, 10.198, 7.232], [4.222, 5.221, 13.059], [11.336, 5.244, 4.065], [11.217, 12.601, 2.429], [3.408, 0.873, 3.445], [12.48, 14.68, 2.17], [1.38, 7.252, 3.855], [0.577, 0.748, 8.945], [1.413, 1.107, 2.014], [12.74, 3.505, 2.908], [4.154, 11.72, 5.028], [8.846, 6.64, 13.524], [2.703, 8.108, 5.863], [14.575, 2.89, 9.893], [12.062, 3.32, 0.552], [2.952, 13.868, 5.006], [8.055, 11.602, 14.242], [11.757, 1.468, 7.64], [3.626, 4.38, 6.011], [3.206, 10.335, 6.84], [4.664, 2.833, 4.303], [10.571, 0.303, 11.117], [3.375, 5.897, 8.901], [9.572, 5.922, 2.356], [10.555, 9.52, 11.832], [14.843, 14.074, 2.568], [8.532, 14.811, 7.522], [9.239, 13.104, 10.643], [3.419, 2.568, 10.521], [2.844, 8.246, 0.245], [0.412, 12.157, 0.968], [0.906, 12.666, 13.371]], "Sb": [[14.074, 8.718, 14.224], [5.39, 3.745, 1.784], [1.601, 10.017, 10.554], [6.651, 12.358, 10.782], [11.35, 5.185, 9.767], [1.391, 4.319, 0.139], [13.567, 4.708, 13.755], [12.529, 9.011, 3.23], [7.504, 7.023, 9.813], [5.31, 9.006, 14.373], [8.724, 2.64, 3.825], [2.64, 1.622, 14.587], [8.184, 10.323, 3.382], [12.369, 0.828, 14.548], [0.723, 0.471, 12.736], [5.623, 14.422, 2.796], [12.286, 13.045, 6.991], [1.051, 5.149, 5.65], [0.28, 13.722, 5.248], [11.385, 9.854, 9.34], [0.571, 3.53, 2.857], [13.816, 10.484, 7.348], [1.404, 11.796, 8.232], [1.144, 1.508, 6.436], [11.866, 7.35, 12.928], [2.59, 14.856, 10.542], [1.418, 9.804, 1.968], [9.774, 12.126, 8.215]], "Te": [[6.748, 1.494, 5.543], [10.811, 11.272, 4.685], [9.982, 4.077, 5.988], [11.946, 1.338, 4.211], [7.237, 5.18, 3.562], [10.12, 7.556, 8.292], [4.635, 7.06, 11.077], [4.775, 3.476, 8.379], [3.671, 0.302, 7.154], [12.702, 11.225, 0.742], [6.282, 6.286, 14.58], [14.712, 10.529, 4.606], [5.592, 9.037, 2.392], [9.516, 4.222, 0.303], [0.964, 7.315, 7.694], [5.351, 2.904, 12.21], [13.382, 7.032, 10.556], [9.702, 8.359, 1.442], [6.713, 13.754, 13.231], [4.904, 6.634, 6.562], [12.603, 7.088, 5.355], [9.566, 1.971, 9.193], [9.65, 0.592, 13.644], [12.585, 2.922, 11.644], [7.945, 9.018, 11.811], [10.439, 12.009, 12.789], [3.192, 6.266, 2.035], [6.352, 14.601, 9.089], [8.571, 4.936, 11.406], [6.734, 12.105, 5.421], [1.561, 4.424, 10.922], [4.051, 12.822, 0.968], [14.154, 11.236, 11.717], [3.141, 11.514, 12.488], [13.088, 14.489, 9.451], [6.96, 1.455, 1.18], [5.115, 9.965, 8.559], [13.252, 3.866, 7.83], [1.447, 7.463, 13.026], [8.097, 8.292, 5.344], [8.802, 13.082, 1.569], [13.753, 6.824, 1.511]]}}, "run_times": ["melt and quench on a learned NEP in LAMMPS, and an anneal on PET-MAD-S 1.6, 6 runs (97 to 103 atoms): 675 to 1,376 s each on 4 vCPUs (AMD EPYC, Intel Xeon).", "r²SCAN+rVV10 relaxation in VASP, 6 runs (97 to 103 atoms): 442 to 2,721 s each on 16 vCPUs (AMD EPYC, Intel Xeon).", "r²SCAN response to a field in VASP (97 atoms): 3,889 s on 16 vCPUs (AMD EPYC).", "r²SCAN+rVV10 force constants in VASP (97 atoms): 601 s on 16 vCPUs (AMD EPYC).", "r²SCAN+rVV10 elastic constants in VASP, 6 runs (97 to 103 atoms): 641 to 1,287 s each on 16 vCPUs (AMD EPYC, Intel Xeon).", "HSE06 levels in VASP, 4 runs (97 to 103 atoms): 133 to 263 s each on 16 vCPUs (AMD EPYC, Intel Xeon).", "r²SCAN optical spectrum in VASP, 4 runs (97 to 103 atoms): 397 to 633 s each on 16 vCPUs (AMD EPYC, Intel Xeon).", "r²SCAN response to a field in VASP, with no result, 3 runs: 52 to 5,113 s each on 16 vCPUs (AMD EPYC, Intel Xeon)."]}